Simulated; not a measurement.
{"formula": "Cu3(PO4)2", "space_group": "P2_1/c", "property": "band gap", "method": {"name": "HSE06, without phonons or spin–orbit coupling", "program": "dft", "known_error": "In our tests on nine magnetic oxides of copper, HSE06's gap was always wider than the measured one, by 1.4 eV on average."}, "notes": ["The least direct gap is taken within one spin.", "Excitations within a partly filled d shell can absorb light far below this gap.", "Coordinates of k are in the reciprocal axes of the conventional cell.", "The remaining notes are on the crystal's structure and ground state.", "r²SCAN can choose the wrong magnetic order, or give one to a crystal that really has none."], "caution": "The crystal's structure or ground state is in some doubt; see the notes after the results.", "values": {"band_gap_eV": 3.6, "gap_type": "between opposite spins", "valence_top_at": "zone-boundary point k = (0.5, 0, 0)", "conduction_bottom_at": "Γ", "least_direct_gap_eV": 3.72, "least_direct_gap_at": "zone-boundary point k = (0.5, 0.5, 0)", "sizes_of_the_largest_moments_within_atomic_spheres_μB": {"Cu": 0.78}}, "measured": ["Measured on Cu3(PO4)2 (P-1): ordered moment 0.68 μB (for Cu)."], "structure": {"cell": {"a": 6.003, "b": 7.537, "c": 6.432, "beta": 109.51}, "sites": [["Cu", "2a", 0, 0, 0], ["Cu", "4e", 0.271, 0.234, 0.3928], ["P", "4e", 0.2598, 0.6157, 0.1555], ["O", "4e", 0.0521, 0.746, 0.5877], ["O", "4e", 0.2257, 0.0048, 0.8408], ["O", "4e", 0.2536, 0.5104, 0.9537], ["O", "4e", 0.4949, 0.7154, 0.2508]], "relaxed_in": "r²SCAN", "starting_structure": "a calculated one from the Alexandria database"}, "ground_state": {"method": "r²SCAN", "program": "dft", "energy_above_hull_meV_per_atom": 34, "band_gap_eV": 1.26, "magnetic_order": "ferrimagnetic", "kind_of_order_is_decided_in_this_method": false}, "notes_on_the_results": {"notes": ["The valence top is in the majority spin, and the conduction bottom in the other.", "The remaining notes are on the crystal's structure and ground state.", "The crystal lies 34 meV per atom above another structure of this formula, one from the Materials Project in space group P-1.", "The magnetic order is undecided, since the lowest states are too close to rank with confidence."]}, "run_times": {"this_property": ["HSE06 single point with band energies (26 atoms, 36 k-points, bands at 9 k-points, spin-polarised): 2.5 min on 16 vCPUs (Intel Xeon)."]}}